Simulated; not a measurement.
{"formula": "MoP3O9", "space_group": "Cc", "property": "orbital make-up of the electronic states", "method": {"name": "r²SCAN+U (U = 2.7 eV on Mo), with Löwdin's projections of the states", "program": "our DFT code", "known_error": "In our tests on eleven compounds of Cr to Ni, VASP's U, which acts on other orbitals than our DFT code's, gave the d states 1 to 9 points more of the valence edge, in one made the lowest empty state another band's, and moved the d states' centre up by up to 0.4 eV and the anion's p down by up to 0.6 in the five where those were compared, while another choice of orbitals often changes a share by 10 to 60% of itself."}, "notes": ["Our DFT code projects the states on free atoms' orbitals, made orthogonal by Löwdin's method, and our own script averages over energy, so counts and shares are approximate.", "A shell's centre is the mean energy of the middle 80% of its filled states, over all its element's atoms, and its marks are the means around their 10% and 90% points. Its count includes its share of the bonds, so a formally empty shell has one too.", "Energies are from the valence-band top, and states are counted down to −12 eV. A shell may have gaps between its marks, so its centre is a mean and needn't be a level. Weight in a distant band can pull a mark far out, and the centre too.", "The U lowers the filled states of the shell that it acts on and raises the empty ones, so these figures depend on its size.", "The shares of the highest filled and the lowest empty state are means over any states that are degenerate with them. Those within 0.3 eV can differ, since a flatter band nearby can outweigh that state.", "The rest of the states lies in shells that aren't named, such as most elements' outer s, or in no orbital, as between the atoms. Most metals' empty p shells aren't projected on, so their neighbours' counts and shares take in part of that weight.", "The remaining notes are on the crystal's structure and ground state.", "A crystal with this formula and space group has been made, but this one began from another, predicted structure, and needn't have the same arrangement of atoms.", "The gap in r²SCAN+U may be too narrow, but a U on Mo or W can also open a gap in a crystal that is really a metal.", "r²SCAN+U can choose the wrong magnetic order, or give one to a crystal that really has none."], "caution": "Some of these results are doubtful; see the notes after them.", "structure": {"cell": {"a": 13.559, "b": 6.617, "c": 9.655, "beta": 126.93}, "sites": [["Mo", "4a", 0, 0.2376, 0], ["P", "4a", 0.1431, 0.1031, 0.8269], ["P", "4a", 0.2429, 0.4339, 0.7327], ["P", "4a", 0.3554, 0.0854, 0.6717], ["O", "4a", 0.0369, 0.1184, 0.8343], ["O", "4a", 0.1284, 0.0379, 0.1958], ["O", "4a", 0.1551, 0.4207, 0.0955], ["O", "4a", 0.171, 0.3218, 0.7926], ["O", "4a", 0.2677, 0.0587, 0.0115], ["O", "4a", 0.2657, 0.2678, 0.6349], ["O", "4a", 0.3605, 0.4892, 0.3913], ["O", "4a", 0.3911, 0.0218, 0.3312], ["O", "4a", 0.4566, 0.158, 0.6659]], "relaxed_in": "r²SCAN+U (U = 2.7 eV on Mo)", "starting_structure": "a calculated one from the Alexandria database"}, "values": {"filled_shells": {"Mo 4d": {"electrons_per_atom": 4.0, "centre_eV": -2.59, "lower_mark_eV": -7.1, "upper_mark_eV": -0.2}, "P 3p": {"electrons_per_atom": 1.0, "centre_eV": -7.02, "lower_mark_eV": -10.8, "upper_mark_eV": -3.4}, "O 2p": {"electrons_per_atom": 4.9, "centre_eV": -4.55, "lower_mark_eV": -8.1, "upper_mark_eV": -2.3}}, "shares_within_0.3_eV_of_the_valence_band_top_percent": {"Mo 4d": 60, "O 2p": 35, "P 3p": 2, "the rest": 3}, "shares_within_0.3_eV_of_the_conduction_band_bottom_percent": {"Mo 4d": 78, "O 2p": 7, "P 3p": 5, "the rest": 11}, "shares_of_the_highest_filled_state_percent": {"Mo 4d": 57, "O 2p": 39, "P 3p": 1, "the rest": 3}, "shares_of_the_lowest_empty_state_percent": {"Mo 4d": 63, "O 2p": 9, "P 3p": 2, "the rest": 26}, "other_spins_edge_below_the_valence_band_top_eV": 1.88, "other_spins_edge_above_the_conduction_band_bottom_eV": 0.01, "top_and_bottom_have_opposite_spins": false}, "ground_state": {"method": "r²SCAN+U", "program": "our DFT code", "energy_above_hull_meV_per_atom": 7, "magnetic_order": "ferromagnetic", "kind_of_order_is_decided_in_this_method": false}, "notes_on_the_results": {"notes": ["What a shell has below the lowest energy that is counted, as in the 2s bands of N, O and F, is left out, so its count can be short. That limit may run through a band here, so the marks and centres of P 3p may depend on it.", "The remaining notes are on the crystal's structure and ground state.", "The crystal lies 7 meV per atom above another structure of this formula, a measured one (COD 1001602) in space group Cc too but with its atoms arranged differently.", "The magnetic order is undecided, since the lowest states are too close to rank with confidence.", "The gap depends on the order: in r²SCAN+U and on the same k-points, another state, with opposed spins and no net moment, has a gap that is 0.09 eV wider."]}, "run_times": {"this_property": ["Our DFT code, r²SCAN+U single point with density of states (26 atoms, 5×5×5 k-mesh, 10×10×10 k-mesh for the density of states, spin-polarised): 8.2 min on 16 vCPUs (Intel Xeon)."]}}